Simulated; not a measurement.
{"formula": "Zr6PtO", "space_group": "P-1", "property": "orbital make-up of the electronic states", "method": {"name": "r²SCAN, with Löwdin's projections of the states", "program": "our DFT code", "known_error": "In our tests on 61 crystals, our DFT code and VASP agreed within 0.05 eV on a centre and 1 point on a share nine times in ten, but another choice of orbitals often changes a share by 10 to 60% of itself, and typically moves a centre by 0.1 eV, or by 0.3 for an early metal's d and 0.7 for a metal's p."}, "notes": ["Our DFT code projects the states on free atoms' orbitals, made orthogonal by Löwdin's method, and our own script averages over energy, so counts and shares are approximate.", "A shell's centre is the mean energy of the middle 80% of its filled states, over all its element's atoms, and its marks are the means around their 10% and 90% points. Its count includes its share of the bonds, so a formally empty shell has one too.", "What a shell has below the lowest energy that is counted, as in the 2s bands of N, O and F, is left out, so its count can be short.", "Energies are from the Fermi level, and states are counted down to −12 eV. A shell may have gaps between its marks, so its centre is a mean and needn't be a level. Weight in a distant band can pull a mark far out, and the centre too.", "Densities of states are of both spins, and are converged to about 5%, except beside narrow peaks and in dips. Those at the Fermi level are averaged over about 0.1 eV, so beside a steep edge they take in its tail.", "The rest of the states lies in shells that aren't named, such as most elements' outer s, or in no orbital, as between the atoms. Most metals' empty p shells aren't projected on, so their neighbours' counts and shares take in part of that weight.", "These states are calculated without spin–orbit coupling, which would split Pt 5d."], "structure": {"cell": {"a": 5.097, "b": 5.7, "c": 5.877, "alpha": 98.42, "beta": 113.19, "gamma": 89.99}, "sites": [["Zr", "2i", 0.0968, 0.6238, 0.2495], ["Zr", "2i", 0.2735, 0.17, 0.5275], ["Zr", "2i", 0.4299, 0.7121, 0.8481], ["Pt", "1a", 0, 0, 0], ["O", "1h", 0.5, 0.5, 0.5]], "relaxed_in": "r²SCAN", "starting_structure": "a calculated one from the Alexandria database"}, "values": {"filled_shells": {"Zr 4d": {"electrons_per_atom": 3.0, "centre_eV": -1.8, "lower_mark_eV": -5.0, "upper_mark_eV": -0.4}, "Pt 5d": {"electrons_per_atom": 8.8, "centre_eV": -4.16, "lower_mark_eV": -4.5, "upper_mark_eV": -3.0}, "O 2p": {"electrons_per_atom": 4.8, "centre_eV": -7.19, "lower_mark_eV": -7.3, "upper_mark_eV": -5.6}}, "states_at_the_fermi_level_per_eV_per_atom": 0.9, "mean_states_per_eV_per_atom_in_ranges_from_the_fermi_level": {"−1.5 to 0 eV": 0.84, "−0.3 to 0 eV": 0.78, "0 to 0.3 eV": 1.02, "0 to 1.5 eV": 0.91}, "shares_at_the_fermi_level_percent": {"Zr 4d": 81, "Pt 5d": 7, "O 2p": 1, "the rest": 12}, "states_at_the_fermi_level_per_eV_per_atom_of_its_element": {"Zr 4d": 0.97, "Pt 5d": 0.49, "O 2p": 0.037}}, "ground_state": {"method": "r²SCAN", "program": "our DFT code", "energy_above_hull_meV_per_atom": 107, "magnetic_order": "none"}, "notes_on_the_results": {"notes": ["Within 1.5 eV of the Fermi level the density of states, per eV and atom and averaged over about 0.1 eV, is highest (1.12) at +0.25 eV. Within 1.5 eV of the Fermi level it is lowest (0.62) at −0.35 eV."]}, "run_times": {"this_property": ["Our DFT code, r²SCAN single point with density of states (8 atoms, 392 k-points, 2,184-point k-mesh for the density of states): 91 s on 16 vCPUs (Intel Xeon)."]}}